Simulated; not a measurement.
{"formula": "NaBaRhH6", "space_group": "F-43m", "property": "orbital make-up of the electronic states", "method": {"name": "r²SCAN, with Löwdin's projections of the states", "program": "our DFT code", "known_error": "In our tests on 61 crystals, our DFT code and VASP agreed within 0.05 eV on a centre and 1 point on a share nine times in ten, but another choice of orbitals often changes a share by 10 to 60% of itself, and typically moves a centre by 0.1 eV, or by 0.3 for an early metal's d and 0.7 for a metal's p."}, "notes": ["Our DFT code projects the states on free atoms' orbitals, made orthogonal by Löwdin's method, and our own script averages over energy, so counts and shares are approximate.", "A shell's centre is the mean energy of the middle 80% of its filled states, over all its element's atoms, and its marks are the means around their 10% and 90% points. Its count includes its share of the bonds, so a formally empty shell has one too.", "Energies are from the valence-band top, and states are counted down to −12 eV, or −17 for Ba 5p. A shell may have gaps between its marks, so its centre is a mean and needn't be a level. Weight in a distant band can pull a mark far out, and the centre too.", "The shares of the highest filled and the lowest empty state are means over any states that are degenerate with them. Those within 0.3 eV can differ, since a flatter band nearby can outweigh that state.", "The rest of the states lies in shells that aren't named, such as most elements' outer s, or in no orbital, as between the atoms. Most metals' empty p shells aren't projected on, so their neighbours' counts and shares take in part of that weight.", "The empty d shell of Ba is projected on for the shares, and not for the counts.", "The d shell of Ba is wide enough to take in part of the neighbours' states, so its weight in the filled states can be too high.", "These states are calculated without spin–orbit coupling, which would split Ba 5p.", "The remaining notes are on the crystal's structure and ground state.", "The gap in r²SCAN is typically 20 to 30% too narrow, by our tests."], "values": {"filled_shells": {"Ba 5p": {"electrons_per_atom": 6.0, "centre_eV": -10.77, "lower_mark_eV": -10.9, "upper_mark_eV": -9.7}, "Rh 4d": {"electrons_per_atom": 8.4, "centre_eV": -0.91, "lower_mark_eV": -3.4, "upper_mark_eV": 0.0}, "H 1s": {"electrons_per_atom": 1.3, "centre_eV": -1.67, "lower_mark_eV": -3.8, "upper_mark_eV": -0.4}}, "shares_within_0.3_eV_of_the_valence_band_top_percent": {"Rh 4d": 90, "H 1s": 5, "Ba 5d": 2, "the rest": 2}, "shares_within_0.3_eV_of_the_conduction_band_bottom_percent": {"Ba 5d": 41, "Rh 4d": 30, "H 1s": 22, "the rest": 7}, "shares_of_the_highest_filled_state_percent": {"Rh 4d": 77, "H 1s": 16, "Ba 5d": 4, "the rest": 3}, "shares_of_the_lowest_empty_state_percent": {"Ba 5d": 39, "Rh 4d": 31, "H 1s": 22, "the rest": 8}}, "structure": {"cell": {"a": 7.775}, "sites": [["Na", "4a", 0, 0, 0], ["Ba", "4b", 0.5, 0.5, 0.5], ["Rh", "4c", 0.25, 0.25, 0.25], ["H", "24g", 0.0364, 0.25, 0.25]], "relaxed_in": "r²SCAN", "starting_structure": "a calculated one, made by putting other elements into a structure from the Materials Project or the Crystallography Open Database and relaxing it with the learned potential PET-OMat"}, "ground_state": {"method": "r²SCAN", "program": "our DFT code", "energy_above_hull_meV_per_atom": 0, "magnetic_order": "none"}, "notes_on_the_results": {"notes": ["The highest energy at which Ba 5p holds most of the states is −10.69 eV, and the next band begins 5.90 eV above that."]}, "run_times": {"this_property": ["Our DFT code, r²SCAN single point with density of states, 2 runs (9 atoms, 6×6×6 k-mesh, 13×13×13 k-mesh for the density of states): 24 to 28 s each on 4 vCPUs (Intel Xeon).", "Of these, the runs added for the analysis of the shells (methods run: r²SCAN) used 96 vCPU-seconds.", "Of these, the runs added for the analysis of the band edges (methods run: r²SCAN) used 1.9 vCPU-minutes.", "A calculation may also rest on runs that weren't added for it."]}}